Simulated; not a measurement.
{"formula": "Cs2HgSb4S8", "space_group": "P-1", "property": "refractive index and optical absorption", "method": {"name": "r²SCAN+rVV10 by independent particles, moved to HSE06's gap, without excitons, local fields, phonons or spin–orbit coupling", "program": "dft", "known_error": "In our tests on 54 crystals with direct gaps over 1.2 eV, it missed the refractive index measured below the gap by 3% on average, while Abbe numbers were about a quarter too high, and absorption near the edge was often only half the measured."}, "notes": ["Local fields, which are strong in a molecule or a molecular ion, would lower the index most along its bonds, and can halve the birefringence. If p, d or f levels of Hg and Sb form a band edge, spin–orbit coupling mixes them, which can brighten a weak or forbidden transition, though not one that parity forbids, and can shrink the spread between polarisations.", "The onsets share the error of HSE06's gap. In our tests on 150 semiconductors to which it gave 1 to 4 eV, HSE06 missed the measured gap by 0.3 eV on average, and was up to about 1 eV too narrow in ionic ones.", "Coordinates of k are in the reciprocal axes of the conventional cell.", "The remaining notes are on the crystal's structure and ground state.", "The gap in r²SCAN+rVV10 is typically 20 to 30% too narrow, by our tests."], "values": {"refractive_index_at_long_wavelengths": 2.48, "electronic_permittivity": 6.15, "refractive_index_at_589_nm": 2.71, "refractive_index_at_589_nm_by_polarisation": {"at 35° from c": 2.59, "at 28° from a": 2.72, "at 39° from b": 2.81}, "birefringence_at_long_wavelengths": 0.164, "birefringence_at_589_nm": 0.226, "abbe_number": null, "onset_of_direct_absorption_at_1_per_μm_eV": 2.68, "onset_above_band_gap_eV": 0.18, "onset_of_direct_absorption_at_10_per_μm_eV": 3.1, "direct_absorption_at_589_nm_per_μm": 0, "efficiency_of_an_ideal_solar_cell_0.5_μm_thick_by_direct_absorption_percent": 8.7}, "structure": {"cell": {"a": 7.397, "b": 10.677, "c": 11.761, "alpha": 99.04, "beta": 92.97, "gamma": 92.27}, "sites": [["Cs", "2i", 0.2286, 0.3979, 0.379], ["Cs", "2i", 0.245, 0.9758, 0.6168], ["Hg", "2i", 0.3093, 0.3398, 0.7213], ["Sb", "2i", 0.0966, 0.3271, 0.9943], ["Sb", "2i", 0.2085, 0.7567, 0.2803], ["Sb", "2i", 0.2904, 0.0387, 0.109], ["Sb", "2i", 0.3946, 0.67, 0.9442], ["S", "2i", 0.0117, 0.2565, 0.5808], ["S", "2i", 0.0321, 0.1765, 0.1305], ["S", "2i", 0.1749, 0.5396, 0.8054], ["S", "2i", 0.2437, 0.9921, 0.307], ["S", "2i", 0.2923, 0.1846, 0.883], ["S", "2i", 0.3468, 0.4651, 0.1075], ["S", "2i", 0.4569, 0.7228, 0.4146], ["S", "2i", 0.4734, 0.8067, 0.7981]], "relaxed_in": "r²SCAN+rVV10", "starting_structure": "a measured one from the Crystallography Open Database"}, "ground_state": {"method": "r²SCAN+rVV10", "program": "dft", "energy_above_hull_meV_per_atom": 5, "magnetic_order": "none"}, "notes_on_the_results": {"notes": ["Every transition is moved up by 0.53 eV, which makes the least direct gap 2.53 eV, as in HSE06. The band gap in HSE06 is 2.50 eV, and without phonons nothing is absorbed between the two.", "The transition across r²SCAN+rVV10's least direct gap, at the zone-boundary point k = (0, 0.5, 0), is forbidden or nearly so: its Kane energy 2|p|²/m is under 0.01 eV. The first transition at that point whose mean Kane energy is 1 eV or more lies 0.70 eV higher.", "Some polarisation reaches 1 per μm at 2.66 eV, and at 2.75 eV all of them do, a spread of 0.10 eV. The first polarisation lies at 50° from a and the last at 40° from b, 89° apart.", "Up to 10 eV, the mean ε₂, smoothed by 0.1 eV, has a peak of 8.3 at 4.5 eV.", "The mean index rises by 0.2593 from 656 to 486 nm, for an Abbe number of 6.6, which doesn't count, since the crystal absorbs at or near those wavelengths.", "Sunlight (AM1.5G) offers 6.2 mA/cm² above the band gap of 2.50 eV, of which a film 500 nm thick on a mirror, with no reflection at its front, absorbs 4.3. With only the radiative loss of a perfect absorber with that gap, a film's efficiency would be 8.7%."]}, "run_times": {"this_property": ["HSE06 single point with band energies (30 atoms, 6 k-points, bands at 7 k-points): 50 s on 32 vCPUs (AMD EPYC).", "r²SCAN+rVV10 single point with independent-particle optics (30 atoms, 24 k-points, 12-point k-mesh for the optics, 305 bands, k·p interpolation between the k-points): 92 s on 16 vCPUs (AMD EPYC).", "r²SCAN+rVV10 single point with independent-particle optics (30 atoms, 24 k-points, 1 k-point for the optics, 57 empty bands): 47 s on 16 vCPUs (AMD EPYC).", "Together these used 64 vCPU-minutes."]}}